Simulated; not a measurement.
{"formula": "PtSbSe", "space_group": "P2_13", "property": "phonon-limited electrical resistivity", "method": {"name": "Harmonic phonons and their coupling to the electrons by linear response in PBEsol, with spin–orbit coupling, and then the Boltzmann equation, whose result our own script scales to the converged plasma energy", "program": "dft", "known_error": "In our tests on 16 heavy metals it gave 0.6 to 1.3 times the measured resistivities, and typically 0.85 times."}, "notes": ["The mesh of phonons stands for a supercell 13 Å wide. The electrons' smearing of 0.4 eV, with which the phonons were calculated, can hide a weak charge-density wave. For the sums over the Fermi surface, the phonons and their coupling were interpolated onto a much denser mesh.", "The wire is a square one along an edge of the cubic cell, whose walls scatter every electron diffusely. Wires in other directions may differ: in our two tests on cubic metals, they gave up to 7% more in NiAl, and about twice as much in ReO₃.", "In our tests on 19 superconductors, which were without spin–orbit coupling, λ in PBEsol missed the value inferred from experiment by a factor of 1.4 on average.", "It's in PBEsol since we don't run r²SCAN's linear response with spin–orbit coupling."], "caution": "Some of these results are doubtful; see the notes after them.", "values": {"resistivity_300K_microohm_cm": 48, "resistivity_rise_300K_percent_per_K": 0.35, "resistivity_77K_microohm_cm": 9.3, "resistivity_of_8nm_wire_along_best_of_three_axes_300K_microohm_cm": 85, "current_weighted_mean_free_path_300K_nm": 5.8, "drude_lifetime_300K_fs": 9.3, "electronic_thermal_conductivity_by_wiedemann_franz_300K_W_per_m_K": 15, "plasma_energy_eV": 3.3, "root_mean_square_fermi_speed_1e6_m_per_s": 0.44, "states_of_both_spins_at_fermi_level_per_eV_per_atom": 0.45, "electron_phonon_coupling_lambda": 0.49, "transport_electron_phonon_coupling": 0.47, "phonon_energy_below_which_half_of_the_transport_coupling_lies_meV": 10, "phonon_energy_below_which_half_of_the_resistivity_at_77K_lies_meV": 9.4}, "structure": {"cell": {"a": 6.39}, "sites": [["Pt", "4a", 0.0002, 0.0002, 0.0002], ["Sb", "4a", 0.6234, 0.6234, 0.6234], ["Se", "4a", 0.3815, 0.3815, 0.3815]], "relaxed_in": "r²SCAN", "starting_structure": "a calculated one from the Materials Project"}, "ground_state": {"method": "r²SCAN", "program": "dft", "energy_above_hull_meV_per_atom": 22, "magnetic_order": "none"}, "notes_on_the_results": {"notes": ["The values aren't for the structure given, but for the one to which it relaxes again in PBEsol without spin–orbit coupling, where its volume is 2.8% smaller.", "In μΩ cm, the resistivity is 1207 times the transport coupling, λ_tr, over the square of the plasma energy in eV, times 0.98 for how fully 300 K excites the phonons, and times 0.96 for the rest: the current favours the states that scatter least, and the bands change within kT of the Fermi level. The rise with temperature and the value at 77 K are by Ziman's formula, which at 77 K lay 10 to 80% above the full Boltzmann equation in our tests.", "The mean free path isn't scaled to the converged plasma energy, and its convergence with the mesh for the Fermi surface wasn't checked. With an eighth of the points on the mesh for the Fermi surface, the resistivity comes out 1% lower, and the wire's differs by 1%. The full mesh's density of states is within 3% of the converged one. The phonons' own mesh wasn't refined."]}, "run_times": {"this_property": ["PBEsol single point, 2 runs (12 atoms): 6 s (32 k-points) and 14 s (432 k-points) on 4 vCPUs (AMD EPYC).", "PBEsol relaxation (12 atoms, 128 k-points, 5 steps): 15 s on 4 vCPUs (AMD EPYC).", "PBEsol+SOC DFPT electron–phonon coupling with its ground state, Boltzmann resistivity and Eliashberg equations (12 atoms, 6×6×6 k-mesh, 2×2×2 q-mesh, 14×14×14 fine k- and q-mesh): 36 min on 60 vCPUs (Intel Xeon).", "Together these used 36 vCPU-hours."]}}